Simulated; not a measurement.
{"formula": "ScCo3Ru3P4", "space_group": "P-6m2", "property": "magnetocrystalline anisotropy and orbital moments", "method": {"name": "r²SCAN with spin–orbit coupling, in the projected form, by second variation, summed by tetrahedra, without the spins' canting", "program": "dft", "known_error": "On 20 ferromagnetic metals in our tests, given their measured structures and orders, it had the measured easy direction for 16 and the anisotropy constant within a factor of two for 10, but another order can reverse its sign. r²SCAN has no unique form for spins that can tilt. On 60 random magnets with small cells, in the DFT code but with smearing, older PAW data and coarser k-meshes, the spin–orbit part in its multicollinear form, which we trust less, differed from the projected form's by a median of 21%, and had the other sign for 6."}, "notes": ["The anisotropy is for 0 K, and includes the dipolar energy. We haven't tested the orbital moments against measurements.", "The remaining notes are on the crystal's structure and ground state.", "r²SCAN puts the magnetic metals Cr, Fe and Co too low in energy beside many of their compounds, so one that has been made can seem unstable, most of all where that element is among its competing phases.", "r²SCAN can give a metal moments that are too large, or that the real one lacks, and can choose the wrong order."], "caution": "The crystal's structure or ground state is in some doubt; see the notes after the results.", "values": {"anisotropy_constant_MJ_per_m3": 0.2, "anisotropy_energy_meV_per_magnetic_atom": 0.057, "easy_axis": "c", "hard_axis": "a", "direction_is_clear_of_the_k_point_error": true, "orbital_moments_μB": {"spins along c": {"Co": 0.019, "Ru": -0.01}, "spins along [120]": {"Co": 0.021, "Ru": -0.005}}}, "structure": {"cell": {"a": 6.658, "c": 3.591}, "sites": [["Sc", "1a", 0, 0, 0], ["Co", "3k", 0.1984, 0.8016, 0.5], ["Ru", "3j", 0.5309, 0.4691, 0], ["P", "1c", "1/3", "2/3", 0], ["P", "3k", 0.817, 0.183, 0.5]], "relaxed_in": "r²SCAN", "starting_structure": "a calculated one, made by putting other elements into a structure from the Materials Project or the Crystallography Open Database and relaxing it with the learned potential PET-OMat"}, "ground_state": {"method": "r²SCAN", "program": "dft", "energy_above_hull_meV_per_atom": 18, "magnetic_order": "antiferromagnetic", "kind_of_order_is_decided_in_this_method": false}, "notes_on_the_results": {"notes": ["In the calculated order, spins are parallel out to 3.59 Å, and opposed in 2/3 of the Co–Co pairs at 3.96 Å and in none at 4.49 Å. The real crystal's pattern can be another.", "Spin–orbit coupling is added to the collinear state by second variation. In r²SCAN the spin moments within atomic spheres are Co ±0.79 and ±0.74; Ru ±0.04 μB.", "The easiest direction is c. Spins along [120] cost 0.057 meV per magnetic atom more, and along a, the hardest, 0.061. The barrier between the first two is K = 0.199 MJ/m³, to within about 0.019 from the k-points and how they are summed. The order has less symmetry than the crystal, and this is for the domain whose spins are reversed by the shortest step along [110] and kept by that along a.", "In meV per magnetic atom, the energy along [120] less that along c is made of +0.065 from spin–orbit coupling in second variation with smearing, −0.011 from removing the smearing and +0.003 from the dipolar fields between the atoms (without a sample's shape). Half the change in each element's spin–orbit energy is Sc +0.000, Co +0.030, Ru +0.032, P +0.000. That splits what two elements cause together equally between them, and would add up to the first part if second order were exact.", "Orbital moments are means over a site's atoms, projected on orthogonalised (Löwdin) atomic orbitals, in second variation, and positive where parallel to the atom's spin.", "The dipolar part is summed over the spin density of the run without spin–orbit coupling. It leaves out each atom's field on itself, taking an atom to be all the points that lie nearest to it.", "In its projected form, r²SCAN sees the spin density only along the direction that is being tested, so a tilt of the spins away from that direction has no exchange field. Symmetry lets the spins cant when they lie along some of these directions. The projected form leaves out the energy of that canting, which can exceed the whole anisotropy, and reverse its sign.", "The finest k-mesh has 1,296 points. The directions' energies are summed on it by tetrahedra, which have no smearing but converge more slowly with the k-mesh. The density, the spin and orbital moments and the elements' shares have a Gaussian smearing of 0.1 eV. The PAW data and the cutoff, of 561 eV, are the defaults of the DFT code.", "The remaining notes are on the crystal's structure and ground state.", "The magnetic order is undecided, since the lowest states are too close to rank with confidence."]}, "run_times": {"this_property": ["r²SCAN single point (22 atoms, 162 k-points, spin-polarised): 73 s on 8 vCPUs (Intel Xeon).", "NumPy and SciPy, dipolar sum over the spin density: 14 s on 8 vCPUs (Intel Xeon).", "r²SCAN single point with force-theorem magnetic anisotropy, continued from the converged state (22 atoms, 162 k-points, 1,296-point k-mesh for the non-self-consistent bands, spin-polarised): 13 min on 8 vCPUs (Intel Xeon).", "Together these used 2.0 vCPU-hours."]}}